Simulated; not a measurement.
{"formula": "SrCa3Zn4", "space_group": "P4/mmm", "property": "orbital make-up of the electronic states", "method": {"name": "r²SCAN, with Löwdin's projections of the states", "program": "our DFT code", "known_error": "In our tests on 61 crystals, our DFT code and VASP agreed within 0.05 eV on a centre and 1 point on a share nine times in ten, but another choice of orbitals often changes a share by 10 to 60% of itself, and typically moves a centre by 0.1 eV, or by 0.3 for an early metal's d and 0.7 for a metal's p."}, "notes": ["Our DFT code projects the states on free atoms' orbitals, made orthogonal by Löwdin's method, and our own script averages over energy, so counts and shares are approximate.", "A shell's centre is the mean energy of the middle 80% of its filled states, over all its element's atoms, and its marks are the means around their 10% and 90% points. Its count includes its share of the bonds, so a formally empty shell has one too.", "In our tests against measurement (in arXiv:1505.05245 and arXiv:2007.11150), r²SCAN put the d states of Zn and Cd 1.6 to 3.2 eV too high.", "Energies are from the Fermi level, and states are counted down to −17 eV. A shell may have gaps between its marks, so its centre is a mean and needn't be a level. Weight in a distant band can pull a mark far out, and the centre too.", "Densities of states are of both spins, and are converged to about 5%, except beside narrow peaks and in dips. Those at the Fermi level are averaged over about 0.1 eV, so beside a steep edge they take in its tail.", "The empty d shells of Sr and Ca are projected on for the shares, and not for the counts.", "The d shells of Sr and Ca are wide enough to take in part of the neighbours' states, so their weight at the Fermi level can be too high."], "caution": "Some of these results are doubtful; see the notes after them.", "structure": {"cell": {"a": 5.274, "c": 7.367}, "sites": [["Sr", "1a", 0, 0, 0], ["Ca", "1b", 0, 0, 0.5], ["Ca", "1c", 0.5, 0.5, 0], ["Ca", "1d", 0.5, 0.5, 0.5], ["Zn", "4i", 0, 0.5, 0.2648]], "relaxed_in": "r²SCAN", "starting_structure": "a calculated one from the Alexandria database"}, "values": {"filled_shells": {"Zn 3d": {"electrons_per_atom": 10.0, "centre_eV": -7.17, "lower_mark_eV": -7.2, "upper_mark_eV": -7.1}}, "states_at_the_fermi_level_per_eV_per_atom": 0.64, "mean_states_per_eV_per_atom_in_ranges_from_the_fermi_level": {"−1.5 to 0 eV": 0.57, "−0.3 to 0 eV": 0.69, "0 to 0.3 eV": 0.63, "0 to 1.5 eV": 0.51}, "shares_at_the_fermi_level_percent": {"Ca 3d": 36, "Sr 4d": 17, "the rest": 47}, "states_at_the_fermi_level_per_eV_per_atom_of_its_element": {"Sr 4d": 0.84, "Ca 3d": 0.61, "Zn 3d": 0.005}}, "ground_state": {"method": "r²SCAN", "program": "our DFT code", "energy_above_hull_meV_per_atom": 43, "magnetic_order": "none"}, "notes_on_the_results": {"notes": ["Within 1.5 eV of the Fermi level the density of states, per eV and atom and averaged over about 0.1 eV, is highest (0.94) at −0.55 eV. It stays above half of that from −0.88 to +0.62 eV. Within 1.5 eV of the Fermi level it is lowest (0.24) at the lower end of that range.", "The rest of the states lies in shells that aren't named, such as most elements' outer s, or in no orbital, as between the atoms. At the Fermi level it is so large that the named shells are a poor description. Most metals' empty p shells aren't projected on, so their neighbours' counts and shares take in part of that weight."]}, "run_times": {"this_property": ["Our DFT code, r²SCAN single point with density of states, 2 runs (8 atoms, 245 k-points, 1,521-point k-mesh for the density of states): 11 to 13 s each on 16 vCPUs (AMD EPYC).", "Of these, the runs added for the analysis of the shells (methods run: r²SCAN) used 3.5 vCPU-minutes.", "Of these, the runs added for the analysis of the Fermi level (methods run: r²SCAN) used 2.9 vCPU-minutes.", "A calculation may also rest on runs that weren't added for it."]}}